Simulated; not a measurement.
{"formula": "Hg3BeTe4", "space_group": "P-43m", "property": "dielectric response", "method": {"name": "r²SCAN perturbation theory for the field, and r²SCAN+rVV10 finite displacements for the vibrations, at 0 K", "program": "dft", "known_error": "In our tests against measurements, in r²SCAN, electronic permittivities of main-group and closed-shell compounds were typically 4% too high (65 crystals), and static ones under 20 were 4% off (85, mostly measured at room temperature)."}, "notes": ["In our tests on crystals that have gaps under 1.5 eV and no Pb or Bi, the electronic permittivity was up to 40% off.", "The indices and the reflectance, at normal incidence, hold well below the gap and above the vibrations, and the polarisability is by Clausius and Mossotti's relation.", "Tensors have x along a and y in the plane of a and b, and a Born tensor is that of the atom at its site's listed position, with a row for each direction of the field.", "The listed frequencies are harmonic, at Γ and transverse, with each degenerate set given once. Stability away from Γ wasn't calculated.", "The static permittivity is for a cell that keeps its shape, so it leaves out any part from a piezoelectric strain.", "The remaining notes are on the crystal's structure and ground state.", "The ground state's two gaps alone don't show whether spin–orbit coupling has inverted the bands.", "Without spin–orbit coupling, a narrow gap in r²SCAN+rVV10 of a compound of Sb, Te, Hg or Tl can be too wide as well as too narrow.", "With spin–orbit coupling a gap in r²SCAN+rVV10 is usually too narrow, unless the bands are inverted, so it needn't be nearer the real one than the gap without."], "caution": "Some of these results are doubtful; see the notes after them.", "values": {"static_permittivity": 18.8, "electronic_permittivity": 11.6, "ionic_permittivity": 7.23, "refractive_index": 3.4, "principal_refractive_indices": [3.4, 3.4, 3.4], "birefringence": 0.0, "reflectance_below_the_gap": 0.298, "electronic_polarisability_Å3_per_formula_unit": 46.4, "static_permittivity_tensor": [[18.8, 0, 0], [0, 18.8, 0], [0, 0, 18.8]], "electronic_permittivity_tensor": [[11.6, 0, 0], [0, 11.6, 0], [0, 0, 11.6]], "born_charges_e": [{"site": "Hg", "mean": 2.88, "tensor": [[2.49, 0, 0], [0, 3.08, 0], [0, 0, 3.08]]}, {"site": "Be", "mean": 1.4}, {"site": "Te", "mean": -2.51, "tensor": [[-2.51, -0.06, -0.06], [-0.06, -2.51, -0.06], [-0.06, -0.06, -2.51]]}], "infrared_active_frequencies_cm-1": [35, 107, 124, 398], "permittivity_that_each_adds": [2.72, 3.66, 0.51, 0.34], "other_optical_frequencies_cm-1": [15, 133, 138, 141], "highest_polar_longitudinal_frequency_cm-1": 404}, "structure": {"cell": {"a": 6.295}, "sites": [["Hg", "3c", 0, 0.5, 0.5], ["Be", "1a", 0, 0, 0], ["Te", "4e", 0.227, 0.227, 0.227]], "relaxed_in": "r²SCAN+rVV10", "starting_structure": "a calculated one, made by putting other elements into a structure from the Materials Project or the Crystallography Open Database and relaxing it with the learned potential PET-OMat"}, "ground_state": {"method": "r²SCAN+rVV10", "program": "dft", "energy_above_hull_meV_per_atom": 28, "magnetic_order": "none"}, "notes_on_the_results": {"notes": ["The least direct gap is only 0.52 eV in r²SCAN+rVV10, whose gaps are usually too narrow, so the electronic permittivity and the figures that grow with it may be too large. In our tests r²SCAN's ε∞ was 7% above measurement in GaAs, but 29% in Cu₂O, whose band edge has d states.", "Of the 7.23 that the ions add to the mean permittivity, 3.66 comes from the vibration at 107 cm⁻¹ (kinetic energy 60% Hg and 39% Te) and 2.72 from that at 35 cm⁻¹ (66% Hg and 31% Te). The polar vibrations' mean frequency, weighted by what each adds and taken over inverse squares, is 53 cm⁻¹.", "The lowest optical vibration's kinetic energy is 75% Hg and 25% Te, and the highest one's 96% Be.", "The lowest frequency is too near zero to tell whether the crystal would distort, since for such a vibration a real one under 20 cm⁻¹ can't be told from an imaginary one.", "Spin–orbit coupling may invert the bands, and these values, which leave it out, could then be far off."]}, "run_times": {"this_property": ["r²SCAN+rVV10 finite-difference Γ-point phonons with their ground state (8 atoms, 256 k-points): 53 s on 16 vCPUs (AMD EPYC).", "r²SCAN DFPT permittivity and Born charges with their ground state (8 atoms, 256 k-points, further k-points of its own for the field's response): 38 s on 16 vCPUs (AMD EPYC).", "Together these used 24 vCPU-minutes."]}}